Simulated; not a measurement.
{"title": "CH₃Cl breaking its C–Cl bond, on bare GaN(10-10)", "sort": "an etchant's dissociation", "process": "chemical etching, by neutral molecules or atoms in a vacuum, with no ions, light or solvent", "equation": "the surface + CH₃Cl(g) → CH₃ (on 1 N) + Cl (on 1 Ga)", "notation": "A star marks an atom that is bound to the rest of the solid, a dot a dangling bond, and (g) one molecule or atom in the gas.", "surface": "bare GaN(10-10).", "molecules": ["CH₃Cl, chloromethane"], "series": [{"series": "A molecule breaks one of its bonds on a bare surface (the surface: bare GaN(10-10))", "what_changes": "the etchant", "here": "CH₃Cl"}, {"series": "A molecule breaks one of its bonds on a bare surface (the etchant: CH₃Cl)", "what_changes": "the surface and its site", "here": "bare GaN(10-10)"}], "method": {"slab": "The slab was cut from the bulk crystal, with 4 bilayers and a bare, relaxed back. The lowest 2 are held. For this record DFT relaxed all but the 48 held atoms of the slab's 96 (Ga₄₈N₄₈), in a periodic cell of 10.85 by 10.35 Å at 118° (0.99 nm²) that is 25 Å high. The cell's sides and the held atoms' places were set beforehand, with our DFT code, another plane-wave PAW code.", "dft": "Plane-wave PAW DFT in VASP 6.6.1, with a cutoff of 500 eV, the Γ point alone, Gaussian smearing of 0.01 eV and a dipole correction. Each gas is one molecule in a box, at the same cutoff. The PAW datasets are VASP's C_GW_new, Cl_h, Ga_d, H_GW and N_GW_new, whose projectors are applied in real space on slabs. Structures were converged on r²SCAN+rVV10's own forces, to 0.03 eV/Å unless a doubt says otherwise, by our optimiser, in which a learned potential only chooses the next point. Each energy is then a single point from a fresh start, with its total moment held at a whole number. Where a closed shell on a slab had orbitals that polarise easily, or a narrow gap, a start with opposed moments was tried too, and a triplet if that won, if the gap was narrow or, in r²SCAN+rVV10, if one atom had filled and empty levels close together. A molecule with a small gap was tried at other total moments. Other methods began from r²SCAN+rVV10's moments, and on a slab kept an open shell's total. The lowest state is given, and that search can miss a lower one. The values in HSE06-D3(BJ), rev-vdW-DF2 and RPBE are such single points on r²SCAN+rVV10's structures, and not those methods' own minima or saddles. RPBE has no dispersion term, so can put a state that dispersion binds, as it does a large adsorbed molecule, far too high. Short launches in RPBE start each run, seed its spins, and print the charges of r²SCAN+rVV10's orbitals, which they then hold still. Their energies and forces, of which VASP can warn, aren't used. HSE06's exact exchange is on VASP's coarser grid (PRECFOCK = Fast), which by an estimate puts about 1% of such cases off by 0.02 to 0.05 eV, or over 10% of a small value.", "search": "Paths were searched with the potential PET-MAD (PET-MAD-S 1.6, learned from r²SCAN without spin), with D3(BJ) added. From 3 choices of reacting atoms it relaxed 112 poses with the bonds half made, tried to climb from 16 of them to saddles, and drove the bonds from 10 other starts, and found 12 paths, repeats included. 4 of the lowest paths were then tried in DFT. The record gives one that runs downhill from the gas if there is one, and otherwise the lowest, preferring those without side reactions. Each saddle has a negative curvature in DFT, and was followed down on both sides. A lower path, or another reaction altogether, may exist. Any barrier between the gas and the path's start wasn't searched for in DFT. Beside those counts, a second search from 33 new starts, with another learned potential, offered DFT no further path. The lowest product was sought from poses of the whole gas, and then by 210 relaxations in another learned potential, with the fragments set down at random sites or as in like cases' products. DFT relaxed 3 of the forms that those searches gave. The times that are listed leave out those searches' runs on the potentials.", "zero_point_terms": "They are harmonic, from the vibrations of 13 atoms at and around the reacting bonds, with all the others held. DFT's are from central differences of 0.03 Å, which soften the turning of an X–H, so that a free H₂'s or HF's reads up to about 200i cm⁻¹. "}, "known_errors": ["This sort of step hasn't been checked against measurements. Where 17 saddles from the same search were set against experiments, mostly for small molecules on silicon and metals, r²SCAN+rVV10's energy from the gas was off by 0.38 eV on average (70% of their mean size), and too low in 16. These checks, and any counts of repeated searches, are from calculations in our DFT code, another code. The quickest 26 of 28 steps that were searched afresh in both codes had the same sort of outcome, though in one a search found only a part of the path. Their r²SCAN+rVV10 barriers and other energies differed by a mean 0.018 eV (under 2%), and by at most 0.05 eV but for two reaction energies (0.13 and 0.28 eV), whose searches probably found different products. The other 2 weren't compared.", "In a random 44 steps with a whole barrier, a harder search from another seed moved that by a mean 0.04 eV (3%), and lowered no highest saddle by over 0.05 eV, but in two it found only a barrier 0.3 or 0.5 eV (5 or 48%) higher. Of eight with a partial or stray path, it lowered one by 1.05 eV (75% of those barriers' mean). Of 11 with no barrier, it gave a saddle in one. ", "Energies are electronic ones, extrapolated to no smearing, with no zero-point, thermal or entropy terms and no spin–orbit coupling. They hold for this slab and coverage, and the slab's size wasn't varied for this case.", "The usual search tries only some starts, at nearby pairs of sites, so for a dissociation it can miss a much easier route, such as an attack from another side or by a farther atom."], "reacting_bonds": {"mechanism_searched": "One C–Cl bond parts. The halves were drawn towards open atoms of the surface, but are free to end anywhere, or to part further.", "site_and_mechanism": "with Cl drawn to Ga and C to N", "bonds_to_break": ["Cl101–C97"], "pairs_that_the_search_drew_together": ["Ga85–Cl101", "N93–C97"]}, "outcome": "One saddle was found on the path. The lowest product found with no other bond of the gas parted is another form of CH₃ (on 1 N) + Cl (on 1 Ga).", "values": [{"quantity": "barrier"}, {"quantity": "saddle's energy from the gas"}, {"quantity": "reverse barrier"}, {"quantity": "adsorption energy", "definition": "The energy of the path's start less that of the reactants apart. It's negative where the gas binds, before it reacts. Only places near the reacting sites were searched.", "eV": {"r²SCAN+rVV10": -0.84, "HSE06-D3(BJ)": -0.83, "rev-vdW-DF2": -0.74, "RPBE": -0.21}, "agreement": "The slab's 3 methods with dispersion agree on the sign, and span 0.10 eV, or 12% of r²SCAN+rVV10's value. RPBE, without dispersion, has the same sign as r²SCAN+rVV10.", "zero_point_term_to_add_eV": {"r²SCAN+rVV10": 0.03}}, {"quantity": "reaction energy", "definition": "The energy of the path's end less that of the reactants apart. It's negative where the step releases energy. The product is the minimum in which this path ends, and may not be the lowest.", "eV": {"r²SCAN+rVV10": -2.52, "HSE06-D3(BJ)": -2.56, "rev-vdW-DF2": -2.3, "RPBE": -1.59}, "agreement": "The slab's 3 methods with dispersion agree on the sign, and span 0.26 eV, or 10% of r²SCAN+rVV10's value. RPBE, without dispersion, has the same sign as r²SCAN+rVV10.", "zero_point_term_to_add_eV": {"r²SCAN+rVV10": 0.06}}, {"quantity": "reaction energy to the lowest product found", "definition": "The energy of the same bond's splitting, to the lowest product of a separate search over sites and conformers, which a learned potential proposed and DFT relaxed. No path to that product was calculated. This case's series take this value. In it C97 is bonded to H99, H98, H100 and N91; Cl101 is bonded to Ga85.", "eV": {"r²SCAN+rVV10": -3.02, "HSE06-D3(BJ)": -3.06, "rev-vdW-DF2": -2.77, "RPBE": -2.0}, "agreement": "The slab's 3 methods with dispersion agree on the sign, and span 0.29 eV, or 10% of r²SCAN+rVV10's value. RPBE, without dispersion, has the same sign as r²SCAN+rVV10."}], "states": {"about": "All of these are r²SCAN+rVV10's, unless a key names another method. An atom's number is its place in the cell, and a bonded neighbour is any atom within about 1.3 times the sum of the covalent radii, which at a saddle can be a mere contact. Energies count from the surface before the step, with any arriving gas far away. An imaginary wavenumber is from DFT's curvature along a direction that the optimiser's model gave, so its size is roughly a lower limit. Stiff vibrations are the harmonic ones above 1300 cm⁻¹, of the atoms around the reacting bonds alone. A slab's gap and edges are those of the whole thin slab at its k-points, surface states and underside included, so they aren't the material's own. Where a molecule has no bound empty level, its LUMO is a state of its box. The dipole is the whole cell's, and is positive where its positive end is on top. Bader's charges are from VASP's smooth valence density, in basins that critic2 found, and in tests lay up to 0.23 e from those of our DFT code (about 6% of Si's, and 10% of H's). ", "in_order": [{"state": "the surface before the step", "is": "a minimum", "bonded_neighbours_Å": {"Ga85": "N91 1.81, N79 1.90, N81 1.90", "N93": "Ga87 1.81, Ga76 1.89, Ga78 1.89"}, "bader_charges_e": {"Ga85": 1.5, "N93": -1.53}, "gap_eV": {"r²SCAN+rVV10": 1.92, "HSE06-D3(BJ)": 2.82}, "band_edges_from_the_vacuum_eV": {"r²SCAN+rVV10": {"highest_filled": -5.88, "lowest_empty": -3.96}, "HSE06-D3(BJ)": {"highest_filled": -6.32, "lowest_empty": -3.5}}, "dipole_e_Å": -0.02}, {"state": "the arriving gas", "is": "a molecule of CH₃Cl", "lengths_Å": {"Cl101–C97": 1.78}, "stiff_vibrations_per_cm": [1367, 1470, 1471, 3061, 3165, 3166], "bonded_neighbours_Å": {"C97": "H98 1.09, H99 1.09, H100 1.09, Cl101 1.78", "Cl101": "C97 1.78"}, "bader_charges_e": {"C97": 0.17, "Cl101": -0.28}, "homo_lumo_gap_eV": {"r²SCAN+rVV10": 7.01, "HSE06-D3(BJ)": 7.53}}, {"state": "the path's start", "is": "a minimum", "energy_eV": -0.84, "lengths_Å": {"Cl101–C97": 1.81, "Ga85–Cl101": 2.51, "N93–C97": 4.4}, "stiff_vibrations_per_cm": [1362, 1450, 1473, 3000, 3137, 3183], "bonded_neighbours_Å": {"Ga85": "N91 1.84, N79 1.92, N81 1.92, Cl101 2.51", "N93": "Ga87 1.82, Ga78 1.89, Ga76 1.89", "C97": "H99 1.09, H100 1.09, H98 1.09, Cl101 1.81", "Cl101": "C97 1.81, Ga85 2.51"}, "bader_charges_e": {"Ga85": 1.56, "N93": -1.54, "C97": 0.04, "Cl101": -0.28, "sum over the atoms from the gas": 0.05}, "gap_eV": {"r²SCAN+rVV10": 1.93, "HSE06-D3(BJ)": 2.84}, "dipole_e_Å": 0.45}, {"state": "the saddle", "is": "a saddle", "lengths_Å": {"Cl101–C97": 2.41, "Ga85–Cl101": 2.34, "N93–C97": 2.44}, "imaginary_wavenumber_per_cm": 443, "stiff_vibrations_per_cm": [1392, 1456, 2992, 3215, 3262], "bonded_neighbours_Å": {"Ga85": "N91 1.86, N79 1.93, N81 1.96, Cl101 2.34", "N93": "Ga87 1.85, Ga78 1.92, Ga76 1.94", "C97": "H100 1.08, H98 1.08, H99 1.09", "Cl101": "Ga85 2.34"}, "bader_charges_e": {"Ga85": 1.61, "N93": -1.45, "C97": -0.1, "Cl101": -0.49, "sum over the atoms from the gas": -0.13}, "gap_eV": {"r²SCAN+rVV10": 1.84, "HSE06-D3(BJ)": 2.71}, "dipole_e_Å": 0.11}, {"state": "the path's end", "is": "a minimum", "energy_eV": -2.52, "lengths_Å": {"Cl101–C97": 4.02, "Ga85–Cl101": 2.2, "N93–C97": 1.49}, "stiff_vibrations_per_cm": [1440, 1470, 1483, 2921, 3035, 3086], "bonded_neighbours_Å": {"Ga85": "N91 1.87, N79 1.98, N81 1.99, Cl101 2.20", "N93": "C97 1.49, Ga87 1.91, Ga78 1.98, Ga76 2.00", "C97": "H98 1.09, H100 1.09, H99 1.10, N93 1.49", "Cl101": "Ga85 2.20"}, "bader_charges_e": {"Ga85": 1.62, "N93": -1.4, "C97": 0.38, "Cl101": -0.64, "sum over the atoms from the gas": -0.27}, "gap_eV": {"r²SCAN+rVV10": 1.72, "HSE06-D3(BJ)": 2.62}, "dipole_e_Å": -0.2}]}, "structures": {"about": "Positions in Å of the reacting groups and the atoms that hold them, with the vacuum along +z. The minima and saddles are r²SCAN+rVV10's. The slab is periodic in its plane, so two bonded atoms may be printed a cell apart.", "the path's start": "Ga76 -2.15 10.59 14.34; Ga78 0.65 12.11 14.35; N79 -3.39 6.25 14.24; N81 -0.60 7.76 14.24; Ga85 -2.37 7.70 14.98; Ga87 0.40 9.23 14.88; N91 -3.24 9.30 15.17; N93 -0.46 10.81 15.16; C97 -2.55 8.41 18.20; H98 -3.01 9.04 17.43; H99 -3.27 8.05 18.93; H100 -1.70 8.90 18.67; Cl101 -1.90 6.96 17.33", "the saddle": "Ga76 -2.16 10.60 14.28; Ga78 0.66 12.14 14.37; N79 -3.38 6.26 14.28; N81 -0.63 7.76 14.24; Ga85 -2.37 7.67 15.14; Ga87 0.42 9.22 14.78; N91 -3.23 9.32 15.12; N93 -0.46 10.80 15.17; C97 -1.00 9.49 17.16; H98 -1.88 9.60 16.55; H99 -0.94 10.04 18.10; H100 -0.14 8.88 16.95; Cl101 -1.96 7.30 17.42", "the path's end": "Ga76 -2.21 10.56 14.26; Ga78 0.68 12.15 14.28; N79 -3.37 6.27 14.30; N81 -0.64 7.77 14.21; Ga85 -2.35 7.69 15.23; Ga87 0.42 9.13 14.89; N91 -3.25 9.32 15.14; N93 -0.45 10.80 15.18; C97 -0.68 11.16 16.61; H98 -1.27 10.40 17.12; H99 -1.25 12.11 16.67; H100 0.26 11.33 17.14; Cl101 -1.61 7.30 17.27"}, "run_times": ["search for the step's paths with the learned potential PET-MAD and D3(BJ) (101 atoms): 1,224 s on 16 vCPUs (AMD EPYC).", "starts for a second search with the learned potential PET-MAD and D3(BJ) (101 atoms): 243 s on 8 vCPUs (AMD EPYC).", "searches for saddles and their ends with a learned potential, and not DFT (101 atoms): 45 s on one shared H100.", "r²SCAN+rVV10 relaxation in VASP, with the learned potential PET-MAD choosing the steps (96 atoms): 570 s on 16 vCPUs (AMD EPYC).", "r²SCAN+rVV10 single point in VASP, after a rough start in RPBE, 9 runs (96 to 101 atoms): 279 to 684 s each on 32 vCPUs (AMD EPYC, Intel Xeon).", "r²SCAN+rVV10 relaxation of a molecule in VASP, with the learned potential PET-MAD choosing the steps (5 atoms): 103 s on 8 vCPUs (AMD EPYC).", "r²SCAN+rVV10 single point of a molecule in VASP, after a rough start in RPBE (5 atoms): 135 s on 8 vCPUs (AMD EPYC).", "r²SCAN+rVV10 search for saddles and their ends in VASP, with the learned potential PET-MAD choosing the steps (101 atoms): 10,080 s on 32 vCPUs (AMD EPYC).", "r²SCAN+rVV10 relaxation in VASP, with the learned potential PET-MAD choosing the steps, 5 runs (101 atoms): 309 to 2,920 s each on 32 vCPUs (AMD EPYC, Intel Xeon).", "rev-vdW-DF2 single point in VASP, after a rough start in RPBE, 5 runs (96 to 101 atoms): 275 to 688 s each on 16 vCPUs (AMD EPYC, Intel Xeon).", "RPBE single point in VASP, after a rough start in RPBE, 5 runs (96 to 101 atoms): 223 to 459 s each on 16 vCPUs (AMD EPYC, Intel Xeon).", "HSE06-D3(BJ) single point in VASP, after a rough start in RPBE, 5 runs (96 to 101 atoms): 575 to 2,906 s each on 32 vCPUs (AMD EPYC, Intel Xeon).", "rev-vdW-DF2 single point of a molecule in VASP, after a rough start in RPBE (5 atoms): 41 s on 8 vCPUs (AMD EPYC).", "RPBE single point of a molecule in VASP, after a rough start in RPBE (5 atoms): 19 s on 8 vCPUs (AMD EPYC).", "HSE06-D3(BJ) single point of a molecule in VASP, after a rough start in RPBE (5 atoms): 31 s on 8 vCPUs (AMD EPYC).", "r²SCAN+rVV10 force constants by finite differences in VASP, 4 runs (96 to 101 atoms): 4,299 to 10,136 s each on 32 vCPUs (AMD EPYC, Intel Xeon).", "r²SCAN+rVV10 force constants by finite differences in VASP (5 atoms): 600 s on 8 vCPUs (AMD EPYC)."]}